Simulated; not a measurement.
{"series": "A molecule breaks one of a surface atom's bonds (the etchant: HF; the surface: β-Si₃N₄(0001) with 6.0 Si–H and 6.0 NH per nm²; the site: 1; the bond: to H; the atom's end groups: H; the atom's bonds to the solid: 3)", "what_changes": "the proton's relay", "about": "These values are gathered from the members' own records, and the series may have further members that aren't given here. A pair of members is compared in the methods that have both. The methods disagree on it if two put it in opposite orders, each by more than any stated margin, and it's otherwise too close to tell if one is within that margin. Signs are counted likewise. A percentage is null where the mean size is within the margin. Agreement between methods doesn't show that they're right.", "quantities": [{"quantity": "the barrier from the lowest earlier minimum on the surface to the saddle, in eV"}, {"quantity": "the largest rise on the whole way from the reactants to the products, any desorption included, in eV"}, {"quantity": "the saddle's energy from the gas, in eV"}, {"quantity": "the adsorption energy, in eV", "methods_and_checks": ["Plane-wave PAW DFT on slabs in VASP 6.6.1, with no zero-point terms. A learned potential proposed the structures, r²SCAN+rVV10 converged them, and any other method is a single point on those. Where 17 saddles from the same search were set against experiments, mostly for small molecules on silicon and metals, r²SCAN+rVV10's energy from the gas was off by 0.38 eV on average (70% of their mean size), and too low in 16. Against seven measured activation energies of eliminations from silanes, halodisilanes and germanes in the gas, r²SCAN+rVV10 with zero-point terms was off by 0.18 eV on average (8%), and missed our mark on the changes between like reactions (0.28 eV off, or about 100% of their mean size). On those molecules ωB97M-V (7%) and CCSD(T) (5%) met our marks. The highest step of one atom's removal didn't predict the measured activation energies of eight whole etches of Si and SiO₂, and missed our mark. Three of those, all by halogens or their atoms, had a stage for which no path to a stable product was found, and the other five were off by 0.8 eV on average (about 80%). These checks, and any counts of repeated searches, are from calculations in our DFT code, another code. The quickest 26 of 28 steps that were searched afresh in both codes had the same sort of outcome, though in one a search found only a part of the path. Their r²SCAN+rVV10 barriers and other energies differed by a mean 0.018 eV (under 2%), and by at most 0.05 eV but for two reaction energies (0.13 and 0.28 eV), whose searches probably found different products. The other 2 weren't compared. RPBE has no dispersion term, so can put a state that dispersion binds, as it does a large adsorbed molecule, far too high. The methods' agreement is therefore also counted without it. A value “on a cluster” is a hybrid's on the slab, corrected to the named method on a cluster that is cut from it, and so isn't independent of that hybrid's."], "agreement": {"margin": 0.03, "all methods but CCSD(T) on a cluster and RPBE and ωB97M-V on a cluster": {"on_each_pair's_order": {"agree": 3, "disagree": 0}}, "all methods": {"on_each_pair's_order": {"agree": 2, "disagree": 0, "too_close_to_tell": 1}}, "HSE06-D3(BJ) against r²SCAN+rVV10": {"on_each_pair's_order": {"agree": 3, "disagree": 0}, "mean_difference": 0.0833, "mean_absolute_difference_as_percent_of_the_mean_size": 9.0}, "rev-vdW-DF2 against r²SCAN+rVV10": {"on_each_pair's_order": {"agree": 3, "disagree": 0}, "mean_difference": 0.0633, "mean_absolute_difference_as_percent_of_the_mean_size": 6.9}, "CCSD(T) on a cluster against r²SCAN+rVV10": {"on_each_pair's_order": {"agree": 3, "disagree": 0}, "mean_difference": 0.187, "mean_absolute_difference_as_percent_of_the_mean_size": 20.2}, "RPBE against r²SCAN+rVV10": {"on_each_pair's_order": {"agree": 2, "disagree": 0, "too_close_to_tell": 1}, "mean_difference": 0.517, "mean_absolute_difference_as_percent_of_the_mean_size": 56.0}, "ωB97M-V on a cluster against r²SCAN+rVV10": {"on_each_pair's_order": {"agree": 3, "disagree": 0}, "mean_difference": 0.137, "mean_absolute_difference_as_percent_of_the_mean_size": 14.8}}}, {"quantity": "the reaction energy, in eV", "methods_and_checks": ["Plane-wave PAW DFT on slabs in VASP 6.6.1, with no zero-point terms. A learned potential proposed the structures, r²SCAN+rVV10 converged them, and any other method is a single point on those. Where 17 saddles from the same search were set against experiments, mostly for small molecules on silicon and metals, r²SCAN+rVV10's energy from the gas was off by 0.38 eV on average (70% of their mean size), and too low in 16. Against seven measured activation energies of eliminations from silanes, halodisilanes and germanes in the gas, r²SCAN+rVV10 with zero-point terms was off by 0.18 eV on average (8%), and missed our mark on the changes between like reactions (0.28 eV off, or about 100% of their mean size). On those molecules ωB97M-V (7%) and CCSD(T) (5%) met our marks. The highest step of one atom's removal didn't predict the measured activation energies of eight whole etches of Si and SiO₂, and missed our mark. Three of those, all by halogens or their atoms, had a stage for which no path to a stable product was found, and the other five were off by 0.8 eV on average (about 80%). These checks, and any counts of repeated searches, are from calculations in our DFT code, another code. The quickest 26 of 28 steps that were searched afresh in both codes had the same sort of outcome, though in one a search found only a part of the path. Their r²SCAN+rVV10 barriers and other energies differed by a mean 0.018 eV (under 2%), and by at most 0.05 eV but for two reaction energies (0.13 and 0.28 eV), whose searches probably found different products. The other 2 weren't compared. RPBE has no dispersion term, so can put a state that dispersion binds, as it does a large adsorbed molecule, far too high. The methods' agreement is therefore also counted without it. A value “on a cluster” is a hybrid's on the slab, corrected to the named method on a cluster that is cut from it, and so isn't independent of that hybrid's. A relay comes back unchanged, so it can't change this energy. Any differences here only show which forms of the surface and the product each case's search found."], "agreement": {"margin": 0.03, "all methods but CCSD(T) on a cluster and RPBE and ωB97M-V on a cluster": {"on_each_pair's_order": {"agree": 0, "disagree": 0, "too_close_to_tell": 3}}, "all methods": {"on_each_pair's_order": {"agree": 0, "disagree": 0, "too_close_to_tell": 3}}, "HSE06-D3(BJ) against r²SCAN+rVV10": {"on_each_pair's_order": {"agree": 0, "disagree": 0, "too_close_to_tell": 3}, "mean_difference": 0.2, "mean_absolute_difference_as_percent_of_the_mean_size": 12.3}, "rev-vdW-DF2 against r²SCAN+rVV10": {"on_each_pair's_order": {"agree": 0, "disagree": 0, "too_close_to_tell": 3}, "mean_difference": 0.13, "mean_absolute_difference_as_percent_of_the_mean_size": 8.0}, "CCSD(T) on a cluster against r²SCAN+rVV10": {"on_each_pair's_order": {"agree": 0, "disagree": 0, "too_close_to_tell": 3}, "mean_difference": 0.1, "mean_absolute_difference_as_percent_of_the_mean_size": 6.2}, "RPBE against r²SCAN+rVV10": {"on_each_pair's_order": {"agree": 0, "disagree": 0, "too_close_to_tell": 3}, "mean_difference": 0.307, "mean_absolute_difference_as_percent_of_the_mean_size": 18.9}, "ωB97M-V on a cluster against r²SCAN+rVV10": {"on_each_pair's_order": {"agree": 0, "disagree": 0, "too_close_to_tell": 3}, "mean_difference": 0.1, "mean_absolute_difference_as_percent_of_the_mean_size": 6.2}}}]}